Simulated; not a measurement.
{"material": "Ru on O-terminated diamond(001)", "family": "contacts to diamond", "design": {"semiconductor": "diamond", "face": "(001)", "contact": "Ru", "termination": "O"}, "name": "Ru on O-terminated diamond(001)", "semiconductor": "diamond", "semiconductor_face": "(001)", "contact": "Ru", "contact_structure": "hcp", "contact_space_group": "P6_3/mmc", "spin": "none, so any magnetic order is left out", "terminating_element": "O", "segregated_element": null, "method": "Periodic cells of alternating semiconductor and contact, each with two interfaces and its own orientation of the contact, which takes the strain. The learned potential PET-MAD chose each cell's endings and arrangement. Our DFT code then relaxed all but the semiconductor's middle in r²SCAN (PAW, 480 eV). A barrier joins r²SCAN's Fermi level to the bulk's HSE06 band edges through the electrostatic potential in that middle, with spin–orbit coupling in the valence edge. It and the interface energy are means of the cell's two interfaces. The interface energy is against the bulk semiconductor and the strained contact, whose strain energy is the learned potential's, at the chemical potentials given, which are in the middle of any range that is left free, and against the pure element for any added atoms. That with no reservoir has each cell at the potentials that favour it least, of those that the two crystals allow. A relaxation has settled once its forces are under 0.12 eV/Å and the next step promises under 0.03 eV, or once they are under 0.35 eV/Å and two steps have gained under 0.03 eV.", "check_against_measurements": {"summary": "This method failed its comparison with measurements on such contacts. Against published hole barriers of 38 contacts on bare or terminated diamond, it was 0.62 eV off (root mean square), and 0.31 eV too high on average. The difference between two contacts or terminations was 0.66 eV off, which ties with the 0.67 eV of predicting none. Compounds and interface energies are unchecked. That comparison came before terminated faces were made to keep their order, and a rerun of most of those cases was no better. The calculated gap is 5.30 eV, against a measured 5.47 (as quoted by Baumann and Nemanich, Journal of Applied Physics 83, 2072, 1998). So these values are this method's, and aren't known to be a real contact's.", "properties": {}}, "notes": ["every interface is clean and at 0 K; the search lets the outer 3 to 4 Å of each crystal mix, which for a reactive metal can take up most or all of the contact, as that may be only 11 Å thick", "the search is short and can miss the lowest arrangement, and the barriers have no image lowering or band bending", "the k-mesh is shifted to leave out the zone's centre, so states at a band's very edge aren't sampled; a negative barrier means that the Fermi level lies in the band, and its size is rough", "VASP supplied the band edges' small steps from the k-mesh to the true extrema, and the spin–orbit shift", "each face has one terminating atom for each of its outer atoms, and the search favoured arrangements that keep that layer on it under the contact"], "electron_barrier_eV": 3.3, "hole_barrier_eV": 1.99, "hse06_band_gap_eV": 5.3, "interface_energy_J_per_m2": 0.49, "interface_energy_with_no_reservoir_J_per_m2": 0.49, "values_are": "means over the cells", "cells_without_a_result": 0, "barrier_standard_error_eV": 0.37, "barrier_standard_error_is": "from the 0.52 eV by which such a contact's cells usually scatter", "chemical_potentials_against_the_elements_eV": {"C": 0.0, "Ru": 0.0}, "cells": [{"contact_face": "(10-11)", "contact_strains_percent": [1.0, -4.5], "area_angstrom2": 38.0, "formula": "C120O12Ru42", "electron_barrier_eV": 3.38, "hole_barrier_eV": 1.92, "interface_energy_J_per_m2": 0.33, "rough_electron_barriers_at_the_semiconductors_upper_and_lower_faces_from_the_field_in_its_middle_eV": [3.59, 3.17], "k_mesh": [6, 4, 1], "largest_force_eV_per_angstrom": 0.19, "relaxation_settled": true, "thickest_mixed_layer_angstrom": 0.0, "contact_atoms": 42, "contact_atoms_over_3.6_angstrom_from_the_semiconductors": 30, "structure_from_the_learned_potential": {"lattice_angstrom": [[-5.035, 0.0, 0.0], [-2.518, -7.553, 0.0], [-0.933, -0.634, 35.568]], "species": ["Ru", "Ru", "Ru", "Ru", "Ru", "Ru", "Ru", "Ru", "Ru", "Ru", "Ru", "Ru", "O", "O", "O", "O", "O", "O", "C", "C", "C", "C", "C", "C", "C", "C", "C", "C", "C", "C", "C", "C", "C", "C", "C", "C", "C", "C", "C", "C", "C", "C", "C", "C", "C", "C", "C", "C", "C", "C", "C", "C", "C", "C", "C", "C", "C", "C", "C", "C", "C", "C", "C", "C", "C", "C", "C", "C", "C", "C", "C", "C", "C", "C", "C", "C", "C", "C", "C", "C", "C", "C", "C", "C", "C", "C", "C", "C", "C", "C", "C", "C", "C", "C", "C", "C", "C", "C", "C", "C", "C", "C", "C", "C", "C", "C", "C", "C", "C", "C", "C", "C", "C", "C", "C", "C", "C", "C", "C", "C", "C", "C", "C", "C", "C", "C", "C", "C", "C", "C", "C", "C", "C", "C", "C", "C", "C", "C", "O", "O", "O", "O", "O", "O", "Ru", "Ru", "Ru", "Ru", "Ru", "Ru", "Ru", "Ru", "Ru", "Ru", "Ru", "Ru", "Ru", "Ru", "Ru", "Ru", "Ru", "Ru", "Ru", "Ru", "Ru", "Ru", "Ru", "Ru", "Ru", "Ru", "Ru", "Ru", "Ru", "Ru"], "cartesian_positions_angstrom": [[-3.814, -6.971, -12.47], [-5.492, -1.939, -12.464], [-4.667, -4.465, -12.435], [-2.183, -3.8, -12.153], [-3.017, -1.288, -12.141], [-6.375, -6.317, -12.105], [-3.277, -5.417, -10.446], [-4.095, -2.932, -10.442], [-4.93, -0.4, -10.395], [-4.949, -7.338, -10.192], [-1.574, -2.299, -10.195], [-5.854, -4.816, -9.955], [-2.3, -4.969, -8.515], [-4.983, -0.07, -8.345], [-2.477, -0.052, -8.271], [-4.835, -4.97, -8.274], [-1.275, -2.474, -7.92], [-3.783, -2.513, -7.895], [-2.043, -5.032, -7.16], [-4.994, -0.024, -7.108], [-2.512, -2.511, -7.08], [-5.019, -2.526, -7.068], [-5.427, -5.026, -7.065], [-5.058, -7.544, -7.036], [-2.466, -6.29, -6.302], [-2.474, -3.783, -6.261], [-5.032, -1.268, -6.23], [-5.08, -6.28, -6.23], [-5.077, -3.783, -6.213], [-2.52, -1.263, -6.216], [-3.77, -3.804, -5.381], [-3.77, -6.268, -5.39], [-1.257, -1.251, -5.331], [-3.773, -1.266, -5.324], [-6.302, -6.313, -5.317], [-1.264, -3.746, -5.309], [-3.769, -5.036, -4.47], [-3.773, -7.54, -4.466], [-3.776, -2.528, -4.461], [-6.301, -5.037, -4.442], [-3.781, -0.002, -4.434], [-1.26, -2.506, -4.434], [-5.036, -5.036, -3.561], [-5.036, -2.518, -3.561], [-2.518, -5.036, -3.561], [-2.518, -2.518, -3.561], [-2.518, 0.0, -3.561], [0.0, 0.0, -3.561], [-5.036, -3.777, -2.67], [-5.036, -1.259, -2.67], [-2.518, -3.777, -2.67], [-2.518, -1.259, -2.67], [-5.036, -6.294, -2.67], [-2.518, -6.294, -2.67], [-3.777, -6.294, -1.78], [-3.777, -3.777, -1.78], [-6.294, -6.294, -1.78], [-6.294, -3.777, -1.78], [-1.259, -1.259, -1.78], [-3.777, -1.259, -1.78], [-3.777, -5.036, -0.89], [-3.777, -2.518, -0.89], [-6.294, -5.036, -0.89], [-1.259, -2.518, -0.89], [-1.259, 0.0, -0.89], [-3.777, 0.0, -0.89], [-2.518, -7.553, 0.0], [-2.518, -5.036, 0.0], [-5.036, -7.553, 0.0], [-5.036, -5.036, 0.0], [-5.036, -2.518, 0.0], [-2.518, -2.518, 0.0], [-2.518, -6.294, 0.89], [-2.518, -3.777, 0.89], [-5.036, -6.294, 0.89], [-5.036, -3.777, 0.89], [-5.036, -1.259, 0.89], [-2.518, -1.259, 0.89], [-3.777, -1.259, 1.78], [-6.294, -6.294, 1.78], [-1.259, -1.259, 1.78], [-3.777, -6.294, 1.78], [-3.777, -3.777, 1.78], [-1.259, -3.777, 1.78], [-6.294, -7.553, 2.67], [-6.294, -5.036, 2.67], [-3.777, -7.553, 2.67], [-3.777, -5.036, 2.67], [-3.777, -2.518, 2.67], [-1.259, -2.518, 2.67], [-2.518, -2.518, 3.561], [-5.036, -7.553, 3.561], [-5.036, -2.518, 3.561], [-2.518, -7.553, 3.561], [-2.518, -5.036, 3.561], [-5.036, -5.036, 3.561], [-5.037, -6.297, 4.446], [-5.034, -3.777, 4.446], [-5.038, -1.258, 4.444], [-2.523, -1.263, 4.445], [-2.522, -6.289, 4.443], [-2.517, -3.777, 4.446], [-6.297, -6.295, 5.332], [-1.261, -1.263, 5.331], [-3.779, -6.297, 5.337], [-3.778, -3.778, 5.335], [-6.291, -3.777, 5.336], [-3.781, -1.261, 5.334], [-1.269, -0.008, 6.219], [-6.298, -7.552, 6.219], [-3.778, -5.037, 6.227], [-6.288, -5.034, 6.228], [-1.265, -2.52, 6.229], [-3.788, -2.52, 6.227], [-2.519, -5.044, 7.09], [-5.042, -7.532, 7.104], [-2.531, -2.508, 7.091], [-5.042, -0.024, 7.1], [-5.03, -5.025, 7.148], [-5.04, -2.532, 7.142], [-2.531, -3.778, 7.946], [-2.517, -1.218, 7.965], [-2.526, -6.334, 7.957], [-5.03, -1.294, 8.032], [-5.032, -6.266, 8.036], [-5.032, -3.776, 8.093], [-1.296, -1.264, 8.878], [-6.338, -6.3, 8.869], [-1.341, -3.78, 8.882], [-3.733, -1.26, 8.915], [-3.738, -6.295, 8.903], [-3.691, -3.774, 8.96], [-1.646, -2.515, 9.708], [-6.695, -5.049, 9.716], [-3.79, 0.007, 9.734], [-1.232, -0.005, 9.73], [-3.303, -2.501, 9.79], [-3.342, -5.05, 9.798], [-0.012, -0.022, 10.566], [-5.048, -7.543, 10.567], [-6.145, -5.088, 10.919], [-1.055, -2.479, 10.924], [-3.732, -5.165, 11.07], [-3.561, -2.458, 11.148], [-2.085, -2.69, 12.572], [-2.827, -0.188, 12.778], [-6.222, -5.279, 12.79], [-3.706, -4.666, 13.002], [-4.58, -2.102, 13.03], [-2.839, -7.161, 13.06], [-1.443, -1.244, 14.711], [-5.639, -3.74, 14.717], [-4.808, -6.256, 14.757], [-3.178, -3.093, 15.055], [-3.997, -0.579, 15.06], [-2.338, -5.595, 15.076], [-4.993, -2.193, 16.846], [-3.319, -7.238, 16.846], [-4.17, -4.702, 16.847], [-2.506, -1.54, 17.17], [-5.867, -6.573, 17.175], [-1.681, -4.051, 17.16], [-3.519, -3.16, 18.918], [-4.361, -0.644, 18.912], [-2.685, -5.677, 18.909], [-1.041, -2.503, 19.258], [-4.402, -7.539, 19.254], [-5.243, -5.023, 19.259], [-2.06, -4.127, 20.992], [-2.894, -1.612, 20.993], [-6.257, -6.644, 21.007], [-4.61, -3.479, 21.327], [-0.407, -0.948, 21.325], [-3.773, -5.982, 21.32]]}, "structure_relaxed_in_r2scan": {"lattice_angstrom": [[-5.035, 0.0, 0.0], [-2.518, -7.553, 0.0], [-0.85, -0.68, 35.599]], "species": ["Ru", "Ru", "Ru", "Ru", "Ru", "Ru", "Ru", "Ru", "Ru", "Ru", "Ru", "Ru", "O", "O", "O", "O", "O", "O", "C", "C", "C", "C", "C", "C", "C", "C", "C", "C", "C", "C", "C", "C", "C", "C", "C", "C", "C", "C", "C", "C", "C", "C", "C", "C", "C", "C", "C", "C", "C", "C", "C", "C", "C", "C", "C", "C", "C", "C", "C", "C", "C", "C", "C", "C", "C", "C", "C", "C", "C", "C", "C", "C", "C", "C", "C", "C", "C", "C", "C", "C", "C", "C", "C", "C", "C", "C", "C", "C", "C", "C", "C", "C", "C", "C", "C", "C", "C", "C", "C", "C", "C", "C", "C", "C", "C", "C", "C", "C", "C", "C", "C", "C", "C", "C", "C", "C", "C", "C", "C", "C", "C", "C", "C", "C", "C", "C", "C", "C", "C", "C", "C", "C", "C", "C", "C", "C", "C", "C", "O", "O", "O", "O", "O", "O", "Ru", "Ru", "Ru", "Ru", "Ru", "Ru", "Ru", "Ru", "Ru", "Ru", "Ru", "Ru", "Ru", "Ru", "Ru", "Ru", "Ru", "Ru", "Ru", "Ru", "Ru", "Ru", "Ru", "Ru", "Ru", "Ru", "Ru", "Ru", "Ru", "Ru"], "cartesian_positions_angstrom": [[-3.818, -6.98, -12.493], [-5.496, -1.962, -12.482], [-4.675, -4.471, -12.47], [-2.192, -3.81, -12.175], [-3.013, -1.288, -12.158], [-6.368, -6.339, -12.135], [-3.263, -5.41, -10.475], [-4.1, -2.922, -10.471], [-4.924, -0.389, -10.438], [-4.94, -7.366, -10.197], [-1.57, -2.307, -10.228], [-5.831, -4.818, -9.954], [-2.307, -4.963, -8.509], [-4.992, -0.066, -8.357], [-2.483, -0.062, -8.276], [-4.835, -4.982, -8.267], [-1.275, -2.477, -7.92], [-3.783, -2.536, -7.91], [-2.043, -5.028, -7.164], [-4.934, -0.024, -7.116], [-2.515, -2.513, -7.082], [-5.02, -2.526, -7.078], [-5.422, -5.025, -7.064], [-5.116, -7.554, -7.042], [-2.461, -6.29, -6.308], [-2.472, -3.782, -6.265], [-5.025, -1.27, -6.238], [-5.078, -6.285, -6.235], [-5.075, -3.778, -6.217], [-2.528, -1.262, -6.219], [-3.769, -3.804, -5.38], [-3.767, -6.264, -5.399], [-1.256, -1.257, -5.336], [-3.776, -1.275, -5.319], [-6.299, -6.314, -5.311], [-1.263, -3.741, -5.303], [-3.772, -5.036, -4.471], [-3.771, -7.539, -4.474], [-3.775, -2.533, -4.455], [-6.299, -5.034, -4.439], [-3.781, -0.006, -4.437], [-1.26, -2.506, -4.43], [-5.036, -5.036, -3.561], [-5.036, -2.518, -3.561], [-2.518, -5.036, -3.561], [-2.518, -2.518, -3.561], [-2.518, 0.0, -3.561], [0.0, 0.0, -3.561], [-5.036, -3.777, -2.67], [-5.036, -1.259, -2.67], [-2.518, -3.777, -2.67], [-2.518, -1.259, -2.67], [-5.036, -6.294, -2.67], [-2.518, -6.294, -2.67], [-3.777, -6.294, -1.78], [-3.777, -3.777, -1.78], [-6.294, -6.294, -1.78], [-6.294, -3.777, -1.78], [-1.259, -1.259, -1.78], [-3.777, -1.259, -1.78], [-3.777, -5.036, -0.89], [-3.777, -2.518, -0.89], [-6.294, -5.036, -0.89], [-1.259, -2.518, -0.89], [-1.259, 0.0, -0.89], [-3.777, 0.0, -0.89], [-2.518, -7.553, 0.0], [-2.518, -5.036, 0.0], [-5.036, -7.553, 0.0], [-5.036, -5.036, 0.0], [-5.036, -2.518, 0.0], [-2.518, -2.518, 0.0], [-2.518, -6.294, 0.89], [-2.518, -3.777, 0.89], [-5.036, -6.294, 0.89], [-5.036, -3.777, 0.89], [-5.036, -1.259, 0.89], [-2.518, -1.259, 0.89], [-3.777, -1.259, 1.78], [-6.294, -6.294, 1.78], [-1.259, -1.259, 1.78], [-3.777, -6.294, 1.78], [-3.777, -3.777, 1.78], [-1.259, -3.777, 1.78], [-6.294, -7.553, 2.67], [-6.294, -5.036, 2.67], [-3.777, -7.553, 2.67], [-3.777, -5.036, 2.67], [-3.777, -2.518, 2.67], [-1.259, -2.518, 2.67], [-2.518, -2.518, 3.561], [-5.036, -7.553, 3.561], [-5.036, -2.518, 3.561], [-2.518, -7.553, 3.561], [-2.518, -5.036, 3.561], [-5.036, -5.036, 3.561], [-5.037, -6.295, 4.451], [-5.036, -3.777, 4.45], [-5.038, -1.258, 4.45], [-2.522, -1.263, 4.452], [-2.52, -6.29, 4.452], [-2.519, -3.777, 4.455], [-6.294, -6.291, 5.342], [-1.26, -1.26, 5.34], [-3.78, -6.294, 5.341], [-3.783, -3.776, 5.343], [-6.29, -3.773, 5.344], [-3.782, -1.26, 5.342], [-1.261, -0.002, 6.226], [-6.296, -7.551, 6.225], [-3.784, -5.034, 6.233], [-6.288, -5.03, 6.236], [-1.256, -2.518, 6.237], [-3.79, -2.519, 6.235], [-2.523, -5.041, 7.096], [-5.038, -7.532, 7.112], [-2.527, -2.509, 7.096], [-5.036, -0.02, 7.111], [-5.03, -5.022, 7.159], [-5.037, -2.529, 7.161], [-2.528, -3.775, 7.955], [-2.52, -1.221, 7.969], [-2.52, -6.33, 7.967], [-5.03, -1.286, 8.046], [-5.031, -6.265, 8.045], [-5.032, -3.775, 8.107], [-1.295, -1.256, 8.885], [-6.336, -6.293, 8.888], [-1.337, -3.777, 8.9], [-3.733, -1.264, 8.922], [-3.734, -6.285, 8.913], [-3.697, -3.769, 8.965], [-1.653, -2.507, 9.718], [-6.687, -5.044, 9.735], [-3.777, 0.004, 9.738], [-1.243, 0.001, 9.736], [-3.306, -2.502, 9.796], [-3.337, -5.042, 9.807], [-0.015, -0.021, 10.572], [-5.053, -7.527, 10.576], [-6.148, -5.075, 10.938], [-1.084, -2.455, 10.939], [-3.738, -5.145, 11.066], [-3.581, -2.443, 11.145], [-2.101, -2.738, 12.573], [-2.852, -0.256, 12.827], [-6.204, -5.334, 12.823], [-3.69, -4.711, 13.036], [-4.597, -2.18, 13.071], [-2.866, -7.218, 13.07], [-1.436, -1.283, 14.74], [-5.618, -3.789, 14.762], [-4.784, -6.31, 14.762], [-3.162, -3.139, 15.094], [-3.99, -0.623, 15.084], [-2.303, -5.632, 15.089], [-4.96, -2.242, 16.873], [-3.281, -7.282, 16.862], [-4.138, -4.755, 16.866], [-2.469, -1.588, 17.187], [-5.827, -6.63, 17.189], [-1.644, -4.114, 17.181], [-3.477, -3.214, 18.929], [-4.319, -0.695, 18.936], [-2.634, -5.73, 18.931], [-1.0, -2.556, 19.27], [-4.353, -7.588, 19.263], [-5.193, -5.075, 19.276], [-1.994, -4.17, 21.003], [-2.841, -1.658, 21.006], [-6.196, -6.692, 21.015], [-4.542, -3.531, 21.333], [-0.351, -1.003, 21.337], [-3.708, -6.036, 21.327]]}}, {"contact_face": "(10-11)", "contact_strains_percent": [0.6, -4.1], "area_angstrom2": 50.7, "formula": "C136O16Ru56", "electron_barrier_eV": 3.22, "hole_barrier_eV": 2.07, "interface_energy_J_per_m2": 0.65, "k_mesh": [6, 4, 1], "largest_force_eV_per_angstrom": 0.266, "relaxation_settled": true, "thickest_mixed_layer_angstrom": 0.0, "contact_atoms": 56, "contact_atoms_over_3.6_angstrom_from_the_semiconductors": 41, "structure_from_the_learned_potential": {"lattice_angstrom": [[-5.035, 0.0, 0.0], [-2.518, -10.071, 0.0], [0.638, 3.069, 32.804]], "species": ["Ru", "Ru", "Ru", "Ru", "Ru", "Ru", "Ru", "Ru", "Ru", "Ru", "Ru", "Ru", "Ru", "Ru", "Ru", "Ru", "O", "O", "O", "O", "O", "O", "O", "O", "C", "C", "C", "C", "C", "C", "C", "C", "C", "C", "C", "C", "C", "C", "C", "C", "C", "C", "C", "C", "C", "C", "C", "C", "C", "C", "C", "C", "C", "C", "C", "C", "C", "C", "C", "C", "C", "C", "C", "C", "C", "C", "C", "C", "C", "C", "C", "C", "C", "C", "C", "C", "C", "C", "C", "C", "C", "C", "C", "C", "C", "C", "C", "C", "C", "C", "C", "C", "C", "C", "C", "C", "C", "C", "C", "C", "C", "C", "C", "C", "C", "C", "C", "C", "C", "C", "C", "C", "C", "C", "C", "C", "C", "C", "C", "C", "C", "C", "C", "C", "C", "C", "C", "C", "C", "C", "C", "C", "C", "C", "C", "C", "C", "C", "C", "C", "C", "C", "C", "C", "C", "C", "C", "C", "C", "C", "C", "C", "C", "C", "C", "C", "C", "C", "C", "C", "O", "O", "O", "O", "O", "O", "O", "O", "Ru", "Ru", "Ru", "Ru", "Ru", "Ru", "Ru", "Ru", "Ru", "Ru", "Ru", "Ru", "Ru", "Ru", "Ru", "Ru", "Ru", "Ru", "Ru", "Ru", "Ru", "Ru", "Ru", "Ru", "Ru", "Ru", "Ru", "Ru", "Ru", "Ru", "Ru", "Ru", "Ru", "Ru", "Ru", "Ru", "Ru", "Ru", "Ru", "Ru"], "cartesian_positions_angstrom": [[-1.351, -4.557, -12.432], [-5.74, -7.062, -12.416], [-5.119, -9.586, -12.395], [-2.012, -2.026, -12.399], [-2.585, -8.901, -12.092], [-3.875, -3.875, -12.1], [-4.516, -1.339, -12.075], [-3.232, -6.389, -12.083], [-5.736, -3.025, -10.419], [-4.374, -8.057, -10.405], [-1.277, -0.52, -10.386], [-5.046, -5.532, -10.344], [-6.862, -7.397, -10.157], [-2.512, -4.866, -10.151], [-3.214, -2.378, -10.133], [-6.288, -9.916, -9.95], [-7.551, -10.077, -8.393], [-5.062, -4.971, -8.403], [-5.037, -10.027, -8.381], [-2.642, -5.058, -8.264], [-6.364, -7.542, -7.932], [-3.698, -2.542, -7.923], [-1.213, -2.491, -7.9], [-3.812, -7.57, -7.88], [-5.454, -5.042, -7.134], [-7.131, -10.079, -7.099], [-5.465, -10.068, -7.09], [-2.508, -7.558, -7.065], [-2.506, -2.524, -7.072], [-5.021, -7.554, -7.068], [-5.057, -2.522, -7.074], [-2.114, -5.039, -7.056], [-5.08, -6.291, -6.241], [-5.065, -3.788, -6.248], [-4.99, -1.255, -6.242], [-2.486, -8.827, -6.233], [-2.548, -1.258, -6.243], [-5.089, -8.818, -6.234], [-2.469, -3.778, -6.216], [-2.488, -6.297, -6.217], [-1.256, -1.226, -5.377], [-3.779, -8.839, -5.379], [-3.776, -3.81, -5.375], [-3.78, -6.278, -5.374], [-3.774, -1.295, -5.311], [-1.251, -3.747, -5.305], [-6.295, -6.318, -5.303], [-6.299, -8.789, -5.299], [-3.778, -7.558, -4.473], [-3.775, -10.071, -4.466], [-3.777, -5.042, -4.466], [-1.255, -2.498, -4.451], [-3.778, -2.539, -4.449], [-3.779, -0.007, -4.438], [-6.293, -5.033, -4.436], [-6.295, -7.553, -4.421], [-5.036, -10.071, -3.561], [-5.036, -7.553, -3.561], [-5.036, -5.036, -3.561], [-2.518, -10.071, -3.561], [-2.518, -7.553, -3.561], [-2.518, -5.036, -3.561], [-2.518, -2.518, -3.561], [-5.036, -2.518, -3.561], [-5.036, -8.812, -2.67], [-5.036, -6.294, -2.67], [-5.036, -3.777, -2.67], [-2.518, -8.812, -2.67], [-2.518, -6.294, -2.67], [-2.518, -3.777, -2.67], [-2.518, -1.259, -2.67], [-5.036, -1.259, -2.67], [-1.259, -1.259, -1.78], [-3.777, -8.812, -1.78], [-3.777, -6.294, -1.78], [-3.777, -1.259, -1.78], [-6.294, -8.812, -1.78], [-6.294, -6.294, -1.78], [-1.259, -3.777, -1.78], [-3.777, -3.777, -1.78], [-3.777, -10.071, -0.89], [-3.777, -7.553, -0.89], [-3.777, -5.036, -0.89], [-3.777, 0.0, -0.89], [-6.294, -7.553, -0.89], [-6.294, -5.036, -0.89], [-1.259, -2.518, -0.89], [-3.777, -2.518, -0.89], [-5.036, -2.518, 0.0], [-2.518, -10.071, 0.0], [-2.518, -7.553, 0.0], [-2.518, -2.518, 0.0], [-5.036, -10.071, 0.0], [-5.036, -7.553, 0.0], [-5.036, -5.036, 0.0], [-2.518, -5.036, 0.0], [-5.036, -1.259, 0.89], [-2.518, -8.812, 0.89], [-2.518, -6.294, 0.89], [-2.518, -1.259, 0.89], [-5.036, -8.812, 0.89], [-5.036, -6.294, 0.89], [-5.036, -3.777, 0.89], [-2.518, -3.777, 0.89], [-3.777, -3.777, 1.78], [-3.777, -1.259, 1.78], [-6.294, -8.812, 1.78], [-1.259, -3.777, 1.78], [-1.259, -1.259, 1.78], [-3.777, -8.812, 1.78], [-3.777, -6.294, 1.78], [-6.294, -6.294, 1.78], [-3.777, -2.518, 2.67], [-6.294, -10.071, 2.67], [-6.294, -7.553, 2.67], [-1.259, -2.518, 2.67], [-3.777, -10.071, 2.67], [-3.777, -7.553, 2.67], [-3.777, -5.036, 2.67], [-1.259, -5.036, 2.67], [-2.518, -5.036, 3.561], [-2.518, -2.518, 3.561], [-5.036, -10.071, 3.561], [-5.036, -5.036, 3.561], [-5.036, -2.518, 3.561], [-2.518, -10.071, 3.561], [-2.518, -7.553, 3.561], [-5.036, -7.553, 3.561], [-2.512, -1.261, 4.392], [-5.032, -1.264, 4.41], [-2.517, -8.815, 4.444], [-5.031, -8.814, 4.45], [-5.046, -3.767, 4.46], [-2.517, -3.762, 4.478], [-2.521, -6.297, 4.479], [-5.032, -6.294, 4.48], [-1.282, -1.258, 5.255], [-3.743, -1.264, 5.252], [-3.762, -8.819, 5.336], [-6.302, -8.825, 5.334], [-1.24, -3.748, 5.377], [-3.808, -3.75, 5.362], [-6.299, -6.293, 5.385], [-3.776, -6.294, 5.392], [-1.247, -0.031, 6.166], [-3.788, -0.037, 6.168], [-1.261, -2.432, 6.224], [-3.792, -2.435, 6.221], [-6.297, -7.591, 6.268], [-3.768, -7.591, 6.28], [-3.785, -5.002, 6.273], [-1.274, -5.013, 6.283], [-5.038, -0.425, 6.84], [-2.51, -0.071, 7.039], [-2.527, -2.454, 7.04], [-5.038, -1.916, 7.091], [-5.048, -4.927, 7.104], [-2.507, -7.692, 7.144], [-5.035, -7.676, 7.148], [-2.542, -4.928, 7.19], [-2.517, -1.257, 7.862], [-5.025, -9.042, 7.889], [-2.534, -3.576, 7.882], [-5.043, -6.766, 8.076], [-2.548, -5.856, 8.132], [-2.51, -8.36, 8.182], [-5.008, -4.356, 8.186], [-4.99, -2.026, 8.505], [-1.398, -1.635, 9.947], [-4.642, -9.212, 10.085], [-5.794, -4.207, 10.097], [-5.194, -6.719, 10.097], [-7.139, -8.525, 10.284], [-2.664, -5.976, 10.296], [-3.933, -0.982, 10.344], [-3.241, -3.47, 10.38], [-0.738, -0.127, 12.008], [-5.136, -2.641, 12.014], [-3.862, -7.676, 12.033], [-4.484, -5.172, 12.049], [-5.775, -9.524, 12.334], [-6.389, -7.008, 12.35], [-2.599, -1.96, 12.354], [-1.959, -4.489, 12.364], [-2.449, -8.654, 14.142], [-3.075, -6.134, 14.158], [-4.329, -1.094, 14.141], [-3.705, -3.611, 14.148], [-4.947, -7.964, 14.465], [-5.571, -5.452, 14.462], [-1.795, -0.41, 14.454], [-1.168, -2.93, 14.448], [-6.071, -9.616, 16.204], [-6.7, -7.099, 16.214], [-2.921, -2.062, 16.198], [-2.293, -4.581, 16.203], [-3.546, -8.94, 16.544], [-4.174, -6.424, 16.544], [-0.396, -1.386, 16.538], [-4.801, -3.905, 16.539], [-2.153, -0.521, 18.286], [-5.303, -8.071, 18.295], [-1.516, -3.037, 18.287], [-5.929, -5.557, 18.287], [-7.17, -9.9, 18.6], [-2.765, -7.391, 18.608], [-4.016, -2.357, 18.59], [-3.392, -4.879, 18.598]]}, "structure_relaxed_in_r2scan": {"lattice_angstrom": [[-5.035, 0.0, 0.0], [-2.518, -10.071, 0.0], [0.665, 3.15, 32.847]], "species": ["Ru", "Ru", "Ru", "Ru", "Ru", "Ru", "Ru", "Ru", "Ru", "Ru", "Ru", "Ru", "Ru", "Ru", "Ru", "Ru", "O", "O", "O", "O", "O", "O", "O", "O", "C", "C", "C", "C", "C", "C", "C", "C", "C", "C", "C", "C", "C", "C", "C", "C", "C", "C", "C", "C", "C", "C", "C", "C", "C", "C", "C", "C", "C", "C", "C", "C", "C", "C", "C", "C", "C", "C", "C", "C", "C", "C", "C", "C", "C", "C", "C", "C", "C", "C", "C", "C", "C", "C", "C", "C", "C", "C", "C", "C", "C", "C", "C", "C", "C", "C", "C", "C", "C", "C", "C", "C", "C", "C", "C", "C", "C", "C", "C", "C", "C", "C", "C", "C", "C", "C", "C", "C", "C", "C", "C", "C", "C", "C", "C", "C", "C", "C", "C", "C", "C", "C", "C", "C", "C", "C", "C", "C", "C", "C", "C", "C", "C", "C", "C", "C", "C", "C", "C", "C", "C", "C", "C", "C", "C", "C", "C", "C", "C", "C", "C", "C", "C", "C", "C", "C", "O", "O", "O", "O", "O", "O", "O", "O", "Ru", "Ru", "Ru", "Ru", "Ru", "Ru", "Ru", "Ru", "Ru", "Ru", "Ru", "Ru", "Ru", "Ru", "Ru", "Ru", "Ru", "Ru", "Ru", "Ru", "Ru", "Ru", "Ru", "Ru", "Ru", "Ru", "Ru", "Ru", "Ru", "Ru", "Ru", "Ru", "Ru", "Ru", "Ru", "Ru", "Ru", "Ru", "Ru", "Ru"], "cartesian_positions_angstrom": [[-1.362, -4.588, -12.468], [-5.751, -7.096, -12.466], [-5.126, -9.617, -12.453], [-2.008, -2.046, -12.442], [-2.593, -8.928, -12.139], [-3.881, -3.911, -12.134], [-4.515, -1.38, -12.143], [-3.244, -6.416, -12.134], [-5.683, -3.043, -10.462], [-4.364, -8.078, -10.456], [-1.24, -0.528, -10.44], [-5.021, -5.55, -10.384], [-6.859, -7.408, -10.222], [-2.498, -4.892, -10.198], [-3.178, -2.386, -10.202], [-6.257, -9.93, -9.965], [-7.534, -10.077, -8.402], [-5.065, -4.995, -8.408], [-5.024, -10.056, -8.375], [-2.643, -5.038, -8.28], [-6.352, -7.544, -7.933], [-3.718, -2.542, -7.92], [-1.221, -2.482, -7.901], [-3.812, -7.561, -7.89], [-5.456, -5.039, -7.148], [-7.126, -10.073, -7.112], [-5.467, -10.067, -7.098], [-2.514, -7.549, -7.07], [-2.504, -2.518, -7.07], [-5.034, -7.552, -7.077], [-5.041, -2.517, -7.074], [-2.122, -5.034, -7.076], [-5.082, -6.289, -6.253], [-5.066, -3.786, -6.251], [-4.991, -1.25, -6.245], [-2.485, -8.818, -6.242], [-2.549, -1.25, -6.241], [-5.086, -8.818, -6.242], [-2.468, -3.777, -6.225], [-2.487, -6.289, -6.224], [-1.256, -1.223, -5.377], [-3.782, -8.832, -5.385], [-3.772, -3.804, -5.377], [-3.782, -6.271, -5.38], [-3.774, -1.292, -5.311], [-1.25, -3.743, -5.305], [-6.294, -6.322, -5.304], [-6.298, -8.789, -5.303], [-3.78, -7.552, -4.478], [-3.777, -10.061, -4.468], [-3.779, -5.038, -4.467], [-1.255, -2.495, -4.45], [-3.776, -2.535, -4.449], [-3.777, -0.005, -4.439], [-6.292, -5.033, -4.439], [-6.295, -7.556, -4.421], [-5.036, -10.071, -3.561], [-5.036, -7.553, -3.561], [-5.036, -5.036, -3.561], [-2.518, -10.071, -3.561], [-2.518, -7.553, -3.561], [-2.518, -5.036, -3.561], [-2.518, -2.518, -3.561], [-5.036, -2.518, -3.561], [-5.036, -8.812, -2.67], [-5.036, -6.294, -2.67], [-5.036, -3.777, -2.67], [-2.518, -8.812, -2.67], [-2.518, -6.294, -2.67], [-2.518, -3.777, -2.67], [-2.518, -1.259, -2.67], [-5.036, -1.259, -2.67], [-1.259, -1.259, -1.78], [-3.777, -8.812, -1.78], [-3.777, -6.294, -1.78], [-3.777, -1.259, -1.78], [-6.294, -8.812, -1.78], [-6.294, -6.294, -1.78], [-1.259, -3.777, -1.78], [-3.777, -3.777, -1.78], [-3.777, -10.071, -0.89], [-3.777, -7.553, -0.89], [-3.777, -5.036, -0.89], [-3.777, 0.0, -0.89], [-6.294, -7.553, -0.89], [-6.294, -5.036, -0.89], [-1.259, -2.518, -0.89], [-3.777, -2.518, -0.89], [-5.036, -2.518, 0.0], [-2.518, -10.071, 0.0], [-2.518, -7.553, 0.0], [-2.518, -2.518, 0.0], [-5.036, -10.071, 0.0], [-5.036, -7.553, 0.0], [-5.036, -5.036, 0.0], [-2.518, -5.036, 0.0], [-5.036, -1.259, 0.89], [-2.518, -8.812, 0.89], [-2.518, -6.294, 0.89], [-2.518, -1.259, 0.89], [-5.036, -8.812, 0.89], [-5.036, -6.294, 0.89], [-5.036, -3.777, 0.89], [-2.518, -3.777, 0.89], [-3.777, -3.777, 1.78], [-3.777, -1.259, 1.78], [-6.294, -8.812, 1.78], [-1.259, -3.777, 1.78], [-1.259, -1.259, 1.78], [-3.777, -8.812, 1.78], [-3.777, -6.294, 1.78], [-6.294, -6.294, 1.78], [-3.777, -2.518, 2.67], [-6.294, -10.071, 2.67], [-6.294, -7.553, 2.67], [-1.259, -2.518, 2.67], [-3.777, -10.071, 2.67], [-3.777, -7.553, 2.67], [-3.777, -5.036, 2.67], [-1.259, -5.036, 2.67], [-2.518, -5.036, 3.561], [-2.518, -2.518, 3.561], [-5.036, -10.071, 3.561], [-5.036, -5.036, 3.561], [-5.036, -2.518, 3.561], [-2.518, -10.071, 3.561], [-2.518, -7.553, 3.561], [-5.036, -7.553, 3.561], [-2.516, -1.266, 4.398], [-5.035, -1.263, 4.411], [-2.516, -8.816, 4.446], [-5.034, -8.816, 4.461], [-5.039, -3.767, 4.463], [-2.522, -3.76, 4.473], [-2.518, -6.298, 4.48], [-5.036, -6.293, 4.483], [-1.281, -1.258, 5.262], [-3.752, -1.255, 5.26], [-3.757, -8.829, 5.345], [-6.309, -8.831, 5.344], [-1.244, -3.75, 5.374], [-3.8, -3.745, 5.371], [-6.299, -6.293, 5.395], [-3.774, -6.29, 5.393], [-1.241, -0.05, 6.181], [-3.787, -0.051, 6.182], [-1.248, -2.435, 6.227], [-3.794, -2.427, 6.225], [-6.295, -7.597, 6.281], [-3.773, -7.592, 6.282], [-3.782, -4.997, 6.282], [-1.266, -5.006, 6.293], [-5.032, -0.41, 6.93], [-2.511, -0.067, 7.04], [-2.522, -2.44, 7.038], [-5.035, -1.925, 7.117], [-5.041, -4.926, 7.108], [-2.513, -7.698, 7.14], [-5.035, -7.693, 7.169], [-2.532, -4.895, 7.201], [-2.513, -1.249, 7.869], [-5.03, -9.039, 7.886], [-2.529, -3.547, 7.887], [-5.047, -6.785, 8.101], [-2.542, -5.796, 8.158], [-2.522, -8.257, 8.233], [-4.996, -4.407, 8.209], [-4.989, -2.13, 8.516], [-1.434, -1.571, 9.931], [-4.644, -9.168, 10.112], [-5.805, -4.137, 10.106], [-5.195, -6.674, 10.114], [-7.154, -8.485, 10.31], [-2.679, -5.937, 10.296], [-3.977, -0.93, 10.325], [-3.283, -3.431, 10.366], [-0.716, -0.061, 12.026], [-5.128, -2.588, 12.016], [-3.84, -7.614, 12.033], [-4.478, -5.11, 12.035], [-5.764, -9.481, 12.346], [-6.374, -6.951, 12.356], [-2.598, -1.911, 12.344], [-1.96, -4.423, 12.352], [-2.426, -8.597, 14.146], [-3.058, -6.076, 14.156], [-4.312, -1.042, 14.139], [-3.694, -3.554, 14.153], [-4.937, -7.914, 14.463], [-5.565, -5.402, 14.46], [-1.794, -0.359, 14.463], [-1.164, -2.878, 14.444], [-6.056, -9.566, 16.215], [-6.68, -7.041, 16.213], [-2.904, -2.009, 16.206], [-2.28, -4.526, 16.204], [-3.523, -8.887, 16.535], [-4.157, -6.374, 16.531], [-0.384, -1.338, 16.53], [-4.782, -3.855, 16.535], [-2.129, -0.467, 18.289], [-5.277, -8.021, 18.285], [-1.492, -2.979, 18.28], [-5.897, -5.502, 18.29], [-7.149, -9.853, 18.602], [-2.742, -7.339, 18.595], [-4.002, -2.311, 18.588], [-3.364, -4.829, 18.601]]}}], "run_times": ["structure search with the learned potential PET-MAD, 3 runs (174 to 248 atoms): 1,423 to 2,094 s each on 16 vCPUs (AMD EPYC).", "r²SCAN relaxation in our DFT code, 2 runs (174 to 208 atoms): 779 to 849 s each on 16 vCPUs (AMD EPYC, Intel Xeon).", "r²SCAN single point in our DFT code, 2 runs (174 to 208 atoms): 491 to 2,471 s each on 16 vCPUs (AMD EPYC, Intel Xeon)."]}